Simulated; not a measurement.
{"property": "core-level binding energies and their shifts (XPS)", "surface": "hydroxylated hexagonal La₂O₃(0001), with 10.0 OH per nm²", "species": "What this step leaves on the surface.", "step": "First ligand exchange, on hydroxylated hexagonal La₂O₃(0001), with 10.0 OH per nm²: Zr(NMe₂)₄ binds at O–H and loses NMe₂ as HNMe₂", "equation": "O–H* + Zr(NMe₂)₄ → O–Zr(NMe₂)₃* + HNMe₂", "notation": "A star marks what is bound to the surface. NMe₂ is dimethylamido.", "molecules": ["Zr(NMe₂)₄, tetrakis(dimethylamido)zirconium (TDMAZ)", "HNMe₂, dimethylamine"], "structure_from": "r²SCAN+rVV10 in our DFT code relaxed it, after a search with a learned potential. In that functional the step's energy is -2.39 eV, where a negative one is downhill. That doesn't show that the step occurs, and the product may have lower forms.", "series": ["Core levels after a step on several surfaces: Zr(NMe₂)₄ binds at X–H and loses NMe₂ as HNMe₂, changing the surface", "Core levels after a step on hydroxylated hexagonal La₂O₃(0001), with 10.0 OH per nm²: M(NMe₂)₄ binds at O–H and loses NMe₂ as HNMe₂, changing the central atom M", "Core levels after a step on hydroxylated hexagonal La₂O₃(0001), with 10.0 OH per nm²: ZrL₄ binds at O–H and loses L as HL, changing the ligand L", "Core levels after a step on hydroxylated hexagonal La₂O₃(0001), with 10.0 OH per nm²: a precursor of Zr binds at O–H and loses NMe₂ as HNMe₂, changing the rest of the precursor", "Core levels after a step on hydroxylated hexagonal La₂O₃(0001), with 10.0 OH per nm²: Zr(NMe₂)₄ loses one NMe₂ after another, the first as it arrives from the gas, changing the number of ligands already lost"], "slab": "The slab was cut from the bulk crystal, with 2 layers of five planes, of which the lowest is held. Water was split on it, at places that were sought with the learned potential PET-MAD and ranked in r²SCAN+rVV10. Its top layer is an oxyhydroxide, with one OH in twelve buried. Its back is bare and relaxed. Here its cell has 60 O, 36 La, 29 H, Zr, 6 C and 3 N in all, on 1.20 nm², which makes 0.83 of the added species per nm². The ending has many forms. This is the lowest that a search found in this cell, and an adsorbate may bring about a lower one. The clean face is metastable, as a rearranged form of a slab of 108 atoms lies about 0.2 eV lower in r²SCAN+rVV10.", "definition": "A binding energy is the energy that takes one electron out of that atom's core shell, with the other electrons relaxed and the nuclei held, as in the main line of an X-ray photoelectron spectrum (XPS). It counts from the clean face's vacuum level, with the substrate's own lines held where they are on the clean face, as spectra are aligned in practice. A measured spectrum counts from the sample's Fermi level, and so lies several eV lower, so it's the distances between the lines here, the substrate's included, that compare with one. A shift is this line less the other, so that a positive one is a higher binding energy. Its initial-state part is the change in the depth of the shell's Kohn–Sham level without a hole, and its final-state part is the rest, which is negative where the hole is better screened. Satellites, multiplets and vibrations are left out.", "method": "Plane-wave PAW DFT in VASP 6.6.1, in r²SCAN, HSE06 and PBEsol, all on that one structure, with a cutoff of 450 eV, real-space projectors, Gaussian smearing of 0.05 eV, the Γ point, and the Coulomb kernel cut off across the vacuum. The PAW files are O, La, H, Zr_sv, C and N_GW. Each energy is the difference of two self-consistent total energies, with and without the hole (ΔSCF). The hole is spherical and has no spin, and the rest of the core is frozen. The runs have no spin. The electron leaves the slab. Our own classical correction turns the thin slab, with a hole in every cell, into a thick solid with one hole. It treats the hole as a charge in a layered dielectric (after Komsa and Pasquarello, Phys. Rev. Lett. 110, 095505, 2013), whose permittivity is the slab's own answer to a field in r²SCAN. With a hole the bands' fillings are held, with few or no empty bands, so VASP's warnings of too few bands and of their order are expected. The energy is minimised until a step gains under 3 meV, or for at most 16 steps (twice, if those still gain over 30), in PBEsol from the ground state's orbitals, and then in each other functional from the last one's. That aims at the state which grows out of the ground state, though where the hole pulls an empty level down, electrons can drift into it. Charges are Bader's, from critic2, and count the hole's own. They're only a rough guide to a shift, since a hole makes its atom's basin swell, and the border between two atoms of one element moves easily. So a species' gain of Bader electrons overstates what the hole draws from the slab, most of all where its atom is bonded to the surface. A bond here is a distance within about 0.4 Å of the sum of two covalent radii.", "scale": "The calculation gives only differences, so each functional is made to match one measured line of each element, which no shift depends on: Zr 3d5/2 at 178.8 eV from the Fermi level in zirconium (as given by the X-Ray Data Booklet), with HSE06 made to match r²SCAN on ZrCl4 gas instead; N 1s at 405.52 eV in NH3 gas (as given by Jana and Herbert, 2023); C 1s at 290.84 eV in CH4 gas (as given by Wang and Chong, 2025); O 1s at 539.9 eV in H2O gas (as given by Ozaki et al., 2016). ", "known_errors": "Our lab check was on OH, water and small molecules on oxides, half of them on TiO₂. r²SCAN missed 14 measured shifts between two lines of one element in one sample by 0.30 eV on average, or 11% of their mean size (HSE06 by 0.31 eV and PBEsol by 0.29 eV), and by 1.1 at most, and had the right sign in 14 of the 14 of 0.2 eV or more. It missed 4 distances between lines of unlike elements by 0.34 eV on average, or 0.16% (HSE06 by 0.26 eV and PBEsol by 0.53 eV), and by 0.5 at most. That met our own marks. It had no case like this one, with such a species on this sort of substrate, so these values' errors may be larger. A transition metal's own line in a compound is less sure: r²SCAN missed 6 measured shifts of Ti, Cr, Fe and Co between gases by 0.45 eV on average, or 18% (HSE06 by 0.30 eV). The scale of Zr is set in a metallic crystal, and carries over to other materials less well. On such scales r²SCAN's binding energies of gases were off from measurements by -0.1 to +0.1 eV for Sn, -1.2 to -0.3 eV for Ti, -1.1 to -0.3 eV for Cr, +0.3 to +0.4 eV for Fe and +0.2 to +0.9 eV for Co (at most 0.3%), and no other element was tested. A distance between such a line and another element's has that error too, and shifts between like compounds should be surer. On the molecules by which we chose the PAW files, r²SCAN's shifts differed on average from those of all-electron PySCF, whose whole core relaxes, by 0.05 eV for Zr (2%; 4 molecules; 0.05 eV in the final-state part alone), 0.04 eV for N (1%; 8 molecules; 0.02 eV in the final-state part alone), 0.05 eV for C (1%; 10 molecules; 0.03 eV in the final-state part alone) and 0.03 eV for O (2%; 8 molecules; 0.05 eV in the final-state part alone). In tests on a few insulators and semiconductors, a line moved by 0.03 eV on average and 0.16 at most with the holes twice as far apart, at the same coverage (21 holes, in PBEsol); by 0.03 eV on average and 0.10 at most with a thicker slab (9 holes, in PBEsol); by 0.01 eV on average and 0.08 at most with a finer k-mesh (15 holes, in PBEsol); by 0.03 eV on average and 0.13 at most with a cutoff of 600 eV and exact projectors (9 holes, in r²SCAN). Between our thin slabs of one compound, the distance of the substrate's own lines from each other varies by up to about 0.4 eV (0.7 in SrTiO₃). No shift of a surface species from a free molecule was checked against measurements, and such a one also has the error of the face's vacuum level. The lines are for this coverage, and include the field of the species in the other cells. In three PBEsol tests outside metals, a quarter of the coverage moved a line by 0.14 to 0.37 eV, or 14 to 27% of the species' change to the vacuum level. A line also depends on its structure: bonds 0.02 Å shorter moved one molecule's Hf 4f by 0.22 eV.", "not_calculated": "La's line, which charge transfer splits in two.", "substrate": {"about": "Its own lines are of a hole on one atom near the clean slab's middle, which is only 6 Å under its outermost atoms, moved by their initial-state shifts to the mean of that element's atoms there.", "doubt": "The energy of the hole in O was slow to settle, so such a line, and the shifts from it, are less sure.", "binding_energy_eV": {"O 1s": {"r²SCAN": 532.08, "HSE06": 532.0, "PBEsol": 532.34}}, "standard_deviation_of_those_atoms'_levels_in_r²SCAN_eV": {"O": 0.11}, "electronic_permittivity_in_the_slab's_middle_in_r²SCAN": 4.2, "change_of_the_vacuum_level_from_the_clean_face's_in_r²SCAN_eV": 0.8}, "lines": [{"line": "Zr 3d5/2", "atom": "Zr1", "which_is": "Zr in C6H18N3Zr, bonded to 3 N, and to 3 O of the surface", "atoms_like_it_with_itself": 1, "bond_lengths_ang": {"N": [2.11, 2.16, 2.2], "surface O": [2.0, 2.25, 2.46]}, "height_over_the_clean_face's_outermost_heavy_atom_ang": 1.3, "doubt": "Its energy was slow to settle, as La₂O₃'s is without a hole too, and so is a little less sure.", "binding_energy_eV": {"r²SCAN": 183.95, "HSE06": 183.94, "PBEsol": 183.6}, "shifts": [{"from": "free Zr(NMe2)4's Zr bonded to 4 N", "eV": {"r²SCAN": -1.27, "HSE06": -1.28, "PBEsol": -1.33}, "initial-state_part_in_r²SCAN_eV": -0.49, "final-state_part_in_r²SCAN_eV": -0.78}], "in_r²SCAN": {"bader_charge_without_and_with_the_hole_e": [2.51, 2.46], "species'_gain_of_bader_electrons_with_the_hole": 0.36, "correction_for_the_hole's_images_already_included_eV": 3.4}}, {"line": "N 1s", "atom": "N2", "which_is": "N in C6H18N3Zr, bonded to 2 C and Zr", "atoms_like_it_with_itself": 3, "bond_lengths_ang": {"C": [1.45, 1.45], "Zr": [2.2]}, "hydrogen_bonds": ["accepted from O, 2.02 Å from the H"], "height_over_the_clean_face's_outermost_heavy_atom_ang": 1.8, "doubt": "Its energy was slow to settle, as La₂O₃'s is without a hole too, and so is a little less sure.", "binding_energy_eV": {"r²SCAN": 400.93, "HSE06": 400.97, "PBEsol": 401.08}, "shifts": [{"from": "free Zr(NMe2)4's N bonded to 2 C and Zr", "eV": {"r²SCAN": -1.91, "HSE06": -1.9, "PBEsol": -1.93}, "initial-state_part_in_r²SCAN_eV": -1.07, "final-state_part_in_r²SCAN_eV": -0.84}], "in_r²SCAN": {"bader_charge_without_and_with_the_hole_e": [-1.3, -1.22], "species'_gain_of_bader_electrons_with_the_hole": 0.17, "range_of_the_like_atoms'_initial-state_shifts_from_this_one_eV": [-0.18, 0.07], "correction_for_the_hole's_images_already_included_eV": 3.42}}, {"line": "C 1s", "atom": "C3", "which_is": "C in C6H18N3Zr, bonded to 3 H and N", "atoms_like_it_with_itself": 6, "bond_lengths_ang": {"H": [1.09, 1.1, 1.11], "N": [1.45]}, "height_over_the_clean_face's_outermost_heavy_atom_ang": 2.2, "doubt": "Its energy was slow to settle, as La₂O₃'s is without a hole too, and so is a little less sure.", "binding_energy_eV": {"r²SCAN": 288.96, "HSE06": 288.98, "PBEsol": 288.9}, "shifts": [{"from": "free Zr(NMe2)4's C bonded to 3 H and N (the mean of 8 such atoms, at 290.89 eV in r²SCAN, which lie from 290.81 to 290.98)", "eV": {"r²SCAN": -1.93, "HSE06": -1.93, "PBEsol": -1.97}, "initial-state_part_in_r²SCAN_eV": -0.95, "final-state_part_in_r²SCAN_eV": -0.98}], "in_r²SCAN": {"bader_charge_without_and_with_the_hole_e": [0.38, -0.77], "species'_gain_of_bader_electrons_with_the_hole": 0.12, "range_of_the_like_atoms'_initial-state_shifts_from_this_one_eV": [-0.09, 0.3], "correction_for_the_hole's_images_already_included_eV": 3.44}}, {"line": "O 1s", "atom": "O4", "which_is": "surface O bonded to H and 3 La, and to Zr of the species", "atoms_like_it_with_itself": 1, "bond_lengths_ang": {"H": [0.97], "La": [2.71, 2.73, 3.01], "species Zr": [2.46]}, "hydrogen_bonds": ["donated to N, 2.30 Å from the H"], "height_over_the_clean_face's_outermost_heavy_atom_ang": -0.1, "doubt": "Its energy was slow to settle, as La₂O₃'s is without a hole too, and so is a little less sure.", "binding_energy_eV": {"r²SCAN": 534.15, "HSE06": 534.11, "PBEsol": 534.13}, "shifts": [{"from": "the substrate's own line", "eV": {"r²SCAN": 2.06, "HSE06": 2.1, "PBEsol": 1.79}, "initial-state_part_in_r²SCAN_eV": 0.98, "final-state_part_in_r²SCAN_eV": 1.08}], "in_r²SCAN": {"bader_charge_without_and_with_the_hole_e": [-1.41, -0.87], "correction_for_the_hole's_images_already_included_eV": 3.24}}, {"line": "O 1s", "atom": "O5", "which_is": "surface O bonded to H and 2 La, and to Zr of the species", "atoms_like_it_with_itself": 1, "bond_lengths_ang": {"H": [0.96], "La": [2.57, 2.57], "species Zr": [2.25]}, "height_over_the_clean_face's_outermost_heavy_atom_ang": 0.1, "doubt": "Its energy was slow to settle, as La₂O₃'s is without a hole too, and so is a little less sure.", "binding_energy_eV": {"r²SCAN": 534.75, "HSE06": 534.73, "PBEsol": 534.74}, "shifts": [{"from": "the substrate's own line", "eV": {"r²SCAN": 2.67, "HSE06": 2.73, "PBEsol": 2.4}, "initial-state_part_in_r²SCAN_eV": 1.39, "final-state_part_in_r²SCAN_eV": 1.28}], "in_r²SCAN": {"bader_charge_without_and_with_the_hole_e": [-1.34, -0.83], "correction_for_the_hole's_images_already_included_eV": 3.22}}, {"line": "O 1s", "atom": "O6", "which_is": "surface O bonded to 2 La, and to Zr of the species", "atoms_like_it_with_itself": 1, "bond_lengths_ang": {"La": [2.38, 2.41], "species Zr": [2.0]}, "height_over_the_clean_face's_outermost_heavy_atom_ang": -0.3, "doubt": "Its energy was slow to settle, as La₂O₃'s is without a hole too, and so is a little less sure.", "binding_energy_eV": {"r²SCAN": 532.33, "HSE06": 532.27, "PBEsol": 532.52}, "shifts": [{"from": "the substrate's own line", "eV": {"r²SCAN": 0.25, "HSE06": 0.27, "PBEsol": 0.18}, "initial-state_part_in_r²SCAN_eV": 0.06, "final-state_part_in_r²SCAN_eV": 0.19}], "in_r²SCAN": {"bader_charge_without_and_with_the_hole_e": [-1.31, -0.81], "correction_for_the_hole's_images_already_included_eV": 3.22}}], "agreement_of_the_functionals": {"shifts_whose_sign_they_agree_on": 6, "shifts_whose_sign_they_disagree_on": 0, "their_mean_span": "0.14 eV, or 8% of the shifts' mean size"}, "clean_face's_top_atoms'_binding_energies_in_r²SCAN_eV": ["O bonded to H and 2 La, 0.0 Å deep: 534.17", "O bonded to H and 3 La, 0.3 Å deep: 534.66", "O bonded to 4 La, 2.4 Å deep: 532.16", "O bonded to 6 La, 3.3 Å deep: 531.82", "O bonded to 5 La, 3.2 Å deep: 531.90"], "structure": {"about": "In Å, with z along the outward normal. The atoms with lines are numbered, and the rest of the species and the slab's nearest atoms follow.", "cell_ang": [[11.786, 0.0, 0.0], [-5.893, 10.207, 0.0], [0.0, 0.0, 27.0]], "atoms": ["Zr1 0.00 0.00 0.00", "N2 1.69 -1.31 0.50", "C3 1.55 -2.69 0.93", "O4 -0.66 -1.91 -1.40", "O5 -1.76 0.73 -1.21", "O6 0.92 0.82 -1.58", "C 2.81 -0.70 1.21", "H 3.76 -1.23 1.01", "H 2.95 0.34 0.91", "H 2.67 -0.71 2.30", "H 0.70 -3.16 0.42", "H 1.39 -2.78 2.02", "H 2.45 -3.29 0.70", "C 1.45 2.60 1.05", "N 0.34 1.68 1.22", "C -0.47 2.10 2.34", "H 2.06 2.31 0.19", "H 2.11 2.62 1.93", "H 1.10 3.64 0.91", "H -1.33 1.45 2.45", "H 0.09 2.09 3.29", "H -0.84 3.13 2.21", "C -2.94 -1.07 1.19", "N -1.52 -0.87 1.27", "C -1.04 -1.24 2.58", "H -3.31 -0.78 0.20", "H -3.23 -2.13 1.35", "H -3.50 -0.49 1.94", "H 0.03 -1.01 2.69", "H -1.57 -0.69 3.38", "H -1.17 -2.31 2.80", "H -2.52 1.08 -0.75", "H -1.05 -2.20 -0.56", "H 2.98 -1.99 -0.90", "H 1.07 3.50 -1.20", "H -4.45 -2.32 -0.66", "H -4.77 0.14 -1.07", "H 3.46 0.30 -1.19", "La 1.63 -0.90 -3.07", "La -0.54 2.01 -3.08", "La -2.62 -0.93 -2.98", "H 1.43 -5.45 -0.53", "O -4.48 -2.31 -1.62", "La -0.56 -4.31 -2.71", "O 3.42 -2.30 -1.71", "H -2.71 -5.41 -0.55", "H -2.29 3.48 -1.15", "O -4.65 0.48 -1.96", "O 1.02 3.69 -2.15", "O -0.54 -0.33 -3.86", "O 3.81 0.51 -2.06", "O -2.25 3.52 -2.11", "O 1.27 -5.39 -1.48", "O -2.25 -3.10 -3.72", "O 1.74 1.45 -4.49"]}, "run_times": ["the ground state of a slab in VASP, in PBEsol and then r²SCAN and then HSE06, with its answer to a field (135 atoms): 5,851 s on 16 vCPUs (Intel Xeon).", "a core hole of a slab in VASP, in PBEsol and then r²SCAN and then HSE06, 6 runs (135 atoms): 2,177 to 3,230 s each on 16 vCPUs (AMD EPYC, Intel Xeon)."]}